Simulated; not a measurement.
{"step": "NH3* → NH2* + H*", "covered_by": "acac*, 3 in the cell, or 1.9 a nm²", "abbreviations": {"acac": "acetylacetonate, C5H7O2"}, "face": "Rh(111)", "about": "Part of a network of reactions for the thermal atomic layer deposition of Rh on itself. The slab was cut from the crystal at rev-vdW-DF2's lattice (a = 3.811 Å), and is 6.6 Å thick, with its lowest 50% of atoms held. In rev-vdW-DF2's tests of this slab with Cl, CO and an adatom, a finer k-mesh than the energies' moved an energy of adsorption by up to 0.01 eV (0.6%), a wider cell (where the site was the same) by 0.04 eV (2.1%), and more held layers by 0.06 eV (3.0%), where the percentages are of those energies' mean size. The clean slab has no moment in rev-vdW-DF2, but r²SCAN+rVV10 has a magnetic state that is 3 meV an atom lower, which isn't used.", "method": "Plane-wave PAW DFT in our DFT code. rev-vdW-DF2 made the structures and vibrations, from starts that learned potentials proposed, and r²SCAN+rVV10, optB88-vdW and RPBE are single points on those structures. optB88-vdW is close kin to rev-vdW-DF2, so their agreement shows little. RPBE has no dispersion, so it binds large fragments too weakly, to the slab and to each other. A star marks what is adsorbed. Energies are electronic, with no zero-point energy unless they say so. PET-MAD ran with D3 dispersion. The slab is Rh100, with its lowest 50 atoms held, in a cell of 1.57 nm² by 25 Å, with a dipole correction. Its k-mesh is 2×2 shifted for structures and 3×3 for energies, which are extrapolated from a Gaussian smearing of 0.2 eV. Each energy had a search for lower electronic states. rev-vdW-DF2's also tested for a magnet, and the other methods have spin only where it found one. In a bond or a structure the slab's atoms are marked (s) and the layer's (l), and z is from the slab's highest atom under the layer alone. Atoms count as bonded within 1.22 times the sum of their covalent radii plus 0.1 Å, and hollows of different stacking aren't told apart. Wavenumbers are with the slab held still, so by the reduced mass the stretch of a bond to one of its atoms is too low, by up to about half where that atom is much the lighter. The layer is held still too, so the stretch of a heavy atom's bond to one of its light atoms can be several times too low. The layer's copies are spectators, and whatever the equation names is added to them. Every structure has that same count, which stay whole on the slab but are arranged anew, and its energy is taken against the layer alone, as its own search arranged it, which needn't be the lowest way. What is added can squeeze the spectators into the rest of a small cell, which can cost more than on a wide face at this coverage. Only a metal atom that is added, bare or in a complex, may bond to spectators, and not if one of its ligands is their like. Any other bond to one counts as another species, and so as another step. Whether such a layer would form, or last at a process's temperature, isn't tested here. Each reactant and product is at its lowest found, in a cell of its own with the whole layer.", "the_layer_alone_in_rev-vdW-DF2": {"copies_by_their_bonds": {"C to 1 Rh (×3); O to 1 Rh; O to 2 Rh": 3}}, "search": "The learned potential PET-MAD began 18 scans and 40 guesses with the bonds half made, tried tops in 112 further arrangements of the spectators, and refined the lowest. DFT tried 3 of its lowest paths, and a lower one may exist. Moves between sites, of the spectators too, are taken to be faster than the step.", "known_errors": ["Against 15 barriers of small molecules on Ru, Rh, Ir and NiAl, derived from measurements (three are those of functionals that match molecular beams, one of them RPBE), the mean absolute error was 0.41 eV (46% of the mean size) in rev-vdW-DF2, 0.50 (55%) in r²SCAN+rVV10, 0.35 (39%) in optB88-vdW and 0.16 (18%) in RPBE. On average rev-vdW-DF2 put the 7 from the gas 0.56 eV (77%) too low, the 5 splittings on the surface 0.29 eV (31%) too low and the 3 recombinations 0.28 eV (22%) too high. In rev-vdW-DF2, 29 differences between them of over 0.2 eV (0.87 on average) were 58% off, and 86% had the right sign. So rev-vdW-DF2 missed our pass mark (0.2 eV and 25%, with differences under 50% off and 85% right in sign). RPBE met it. Trends between faces are barely tested. No measured case had a halogen, a precursor or a large ligand, or was on Mo or a silicide.", "That check is of clean faces. Among spectators only two values were checked, water's binding among O on Ru and CO's barrier to burning among O on Rh (with 0.44 of a layer, against the measured 0.5), and the mean absolute error was 0.18 eV (20% of the mean size) in rev-vdW-DF2, 0.33 (37%) in r²SCAN+rVV10, 0.18 (21%) in optB88-vdW and 0.27 (30%) in RPBE. These are too few for a pass.", "A lower arrangement may exist. A fragment that is no step's reactant has seldom had such a start.", "Of 161 random states and tops on covered faces, a search twice as long from another seed found one lower by over 0.1 eV for 29 (18%), by 1.12 eV at most, and only a higher one for 25. It found one for 1 of the 2 that had none.", "In 14 random cases with no spin in the narrower cells, VASP's r²SCAN+rVV10 gave the saddles' heights over their two ends within 0.008 eV of this program's on average (1.0% of their mean size), and 0.04 eV at worst."], "outcome": "The top is a saddle that was converged on DFT's forces, with a negative curvature along its mode. DFT relaxations from its two sides gave the structures before and after it. Those could stop at 0.05 eV/Å, so either may be a shelf and no true minimum.", "top_above_the_reactants_eV": {"covered": {"rev-vdW-DF2": 1.48, "r²SCAN+rVV10": 1.56, "optB88-vdW": 1.55, "RPBE": 1.57, "range": "0.09 eV, 6% of their mean size (0.08 eV without RPBE)"}, "clean": {"rev-vdW-DF2": 1.37, "r²SCAN+rVV10": 1.38, "optB88-vdW": 1.42, "RPBE": 1.52}}, "top_above_the_free_molecule_eV": {"covered": {"rev-vdW-DF2": 0.22, "r²SCAN+rVV10": 0.16, "optB88-vdW": 0.25, "RPBE": 1.02, "range": "0.86 eV, 208% of their mean size (0.09 eV without RPBE)", "signs": "agree"}, "clean": {"rev-vdW-DF2": 0.23, "r²SCAN+rVV10": 0.12, "optB88-vdW": 0.29, "RPBE": 0.93}}, "top_above_the_products_eV": {"covered": {"rev-vdW-DF2": 1.16, "r²SCAN+rVV10": 1.28, "optB88-vdW": 1.16, "RPBE": 1.17, "range": "0.12 eV, 10% of their mean size (0.12 eV without RPBE)"}, "clean": {"rev-vdW-DF2": 1.23, "r²SCAN+rVV10": 1.33, "optB88-vdW": 1.24, "RPBE": 1.22}}, "reaction_energy_eV": {"covered": {"rev-vdW-DF2": 0.32, "r²SCAN+rVV10": 0.27, "optB88-vdW": 0.39, "RPBE": 0.39, "range": "0.12 eV, 35% of their mean size (0.12 eV without RPBE)", "signs": "agree"}, "clean": {"rev-vdW-DF2": 0.13, "r²SCAN+rVV10": 0.05, "optB88-vdW": 0.19, "RPBE": 0.29}}, "rise_of_the_top_from_the_clean_face_eV": {"rev-vdW-DF2": -0.01, "r²SCAN+rVV10": 0.05, "optB88-vdW": -0.04, "RPBE": 0.09, "range": "0.13 eV, of values near zero (0.09 eV without RPBE)", "signs": "differ"}, "rates": {"about": "By transition-state theory, at kT/h over the highest in free energy of the top and the two sides, with no tunnelling, diffusion or count of equivalent paths. Where two fragments meet, a constant is per site, and is to be multiplied by both coverages. The adsorbate's atoms vibrate harmonically on a rigid slab, with imaginary modes and those under 50 cm⁻¹ raised to that, which understates the entropy of what is loosely bound. They leave out the layer's own vibrations and the entropy of its arrangements.", "°C": [200, 300, 400], "forward": {"rev-vdW-DF2_zero_point_change_to_the_top_eV": -0.27, "rev-vdW-DF2_prefactor_over_the_top_at_300_°C_per_s": "8.9e+12", "log10_rate_constant_per_s": {"rev-vdW-DF2": [-0.1, 2.3, 3.9], "r²SCAN+rVV10": [-0.9, 1.6, 3.4], "optB88-vdW": [-0.7, 1.7, 3.5], "RPBE": [-1.0, 1.6, 3.3], "range": [0.9, 0.7, 0.6], "range_without_RPBE": [0.8, 0.7, 0.5]}}, "backward": {"rev-vdW-DF2_zero_point_change_to_the_top_eV": -0.12, "rev-vdW-DF2_prefactor_over_the_top_at_300_°C_per_s": "4.1e+13", "log10_rate_constant_per_s": {"rev-vdW-DF2": [2.4, 4.4, 5.9], "r²SCAN+rVV10": [1.1, 3.4, 5.0], "optB88-vdW": [2.4, 4.5, 5.9], "RPBE": [2.3, 4.4, 5.8], "range": [1.3, 1.1, 0.9], "range_without_RPBE": [1.3, 1.1, 0.9]}}, "from_the_gas": {"about": "Of an ideal gas that is trapped at every collision, and then either leaves or takes this step, on 15 sites a nm². It assumes a free way to where the path begins, which may be a ready hole in the layer, so the real chance may be orders of magnitude lower.", "collisions_per_site_and_s_at_10_Pa": [20000.0, 18000.0, 16000.0], "log10_chance_per_collision_if_the_way_in_is_free": {"rev-vdW-DF2": [-3.9, -3.7, -3.5], "r²SCAN+rVV10": [-3.3, -3.2, -3.1], "optB88-vdW": [-4.3, -4.0, -3.7], "RPBE": [-12.4, -10.7, -9.4], "range": [9.1, 7.5, 6.3], "range_without_RPBE": [1.0, 0.8, 0.6]}}}, "in_rev-vdW-DF2": {"apart": {"NH3*": "N to 1 Rh", "H*": "H to 3 Rh", "NH2*": "N to 2 Rh"}, "along_the_path": {"before": {"eV_against_the_top_on_the_structures_mesh": -1.46, "parting_N1–H2_Å": 1.02, "bonded": "N to 1 Rh"}, "top": {"eV_against_the_top_on_the_structures_mesh": 0.0, "parting_N1–H2_Å": 1.69, "bonded": "N to 1 Rh; H to 2 Rh"}, "after": {"eV_against_the_top_on_the_structures_mesh": -0.5, "parting_N1–H2_Å": 3.46, "bonded": "N to 1 Rh; H to 3 Rh"}}, "at_the_top": {"bonds_to_the_slab_Å": {"N1–Rh(s)": [1.99], "H2–Rh(s)": [1.81, 1.86]}, "own_bonds_Å": {"N1–H3": 1.02, "N1–H4": 1.03}, "bader_charge_e": -0.15, "bader_charges_e": {"N1": -0.97, "H2": 0.03, "H3": 0.37, "H4": 0.42}, "work_function_eV": {"the_layer_alone": 4.37, "with_it": 4.25}, "wavenumbers_cm-1": "866i 159 186 397 489 546 628 752 938 1397 3264 3469", "to_the_nearest_spectators_Å": ["H4–O(l) 1.98", "H3–H(l) 2.75", "N1–O(l) 4.40"], "structure_Å": "N1 0.00 0.00 1.82; H2 -1.30 0.74 1.04; H3 0.46 0.70 2.41; H4 -0.38 -0.82 2.31; Rh(s) 0.49 -0.28 -0.10; Rh(s) -2.28 -0.28 -0.18; Rh(s) -0.90 2.04 -0.16; O(l) -1.36 -2.50 1.93; H(l) 3.09 -0.09 2.52; O(l) 3.27 -2.94 1.56"}}, "notes": ["Some of the clean face's values are from a cell of another width."], "doubts": ["The barrier to getting through the layer from the gas has no estimate here, and may be what limits this step."], "run_times": ["a search for a fragment's layers with the learned potential PET-MAD (226 atoms): 5,466 s on 16 vCPUs (AMD EPYC).", "anneals by molecular dynamics, and relaxations with a learned potential, and not DFT (142 atoms): 129 s on one shared H100.", "relaxations with a learned potential, and not DFT (142 atoms): 2 s on one shared H100.", "rev-vdW-DF2 relaxation of a slab in our DFT code, 4 runs (142 atoms): 173 to 250 s each on 16 vCPUs (AMD EPYC).", "a run of our DFT code that needed more memory (142 atoms): 953 s on 16 vCPUs (AMD EPYC).", "rev-vdW-DF2 single point on a slab in our DFT code, with a search for lower electronic states (142 atoms): 484 s on 32 vCPUs (AMD EPYC).", "a search for a fragment's poses with the learned potential PET-MAD (104 atoms): 98 s on 16 vCPUs (AMD EPYC).", "a search for a step's saddles with the learned potential PET-MAD, 2 runs (104 to 146 atoms): 1,232 to 3,044 s each on 16 vCPUs (AMD EPYC, Intel Xeon).", "a search for a fragment's poses among spectators with the learned potential PET-MAD (146 atoms): 487 s on 16 vCPUs (Intel Xeon).", "rev-vdW-DF2 search for a saddle and its ends in our DFT code, with the learned potential PET-MAD choosing the steps (146 atoms): 2,396 s on 16 vCPUs (AMD EPYC).", "rev-vdW-DF2 single point on a slab in our DFT code, with a search for lower electronic states, 3 runs (142 to 146 atoms): 87 to 3,285 s each on 16 vCPUs (AMD EPYC, Intel Xeon).", "r²SCAN+rVV10 single point on a slab in our DFT code, with a search for lower electronic states, 2 runs (142 to 146 atoms): 516 to 1,282 s each on 16 vCPUs (AMD EPYC, Intel Xeon).", "optB88-vdW single point on a slab in our DFT code, with a search for lower electronic states, 2 runs (142 to 146 atoms): 153 to 164 s each on 16 vCPUs (AMD EPYC).", "RPBE single point on a slab in our DFT code, with a search for lower electronic states, 2 runs (142 to 146 atoms): 94 to 143 s each on 16 vCPUs (AMD EPYC).", "rev-vdW-DF2 force constants of an adsorbate by finite differences in our DFT code (146 atoms): 1,037 s on 16 vCPUs (AMD EPYC)."]}